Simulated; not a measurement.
{"material": "amorphous Y₇₂Al₁₅Hf₁₃ oxide", "family": "amorphous high-κ oxides", "design": {"base": "Y", "second": "Al", "second_percent": 15, "third": "Hf", "third_percent": 13, "fourth": null, "fourth_percent": 0, "nitrogen": 0}, "nominal_atomic_percent": {"Al": 5.85, "Hf": 5.07, "O": 61.01, "Y": 28.07}, "method": "One cell of this glass, which learned potentials quenched from the melt and DFT then relaxed. One cell's values scatter about the glass's. Springs kept the hot anions from pairing. So fast a quench leaves more disorder than a real glass has, and the composition may really crystallise or unmix. VASP then calculated the cells in r²SCAN+rVV10 at one k-point, without spin. A cell counts as relaxed if no force is over 0.15 eV/Å. A learned potential proposes how the ions follow a strain or a field, and directions in which it slides are pinned. That can leave one cell's modulus a fifth too high. The moduli are Voigt's averages, an upper bound. Neighbours are counted within 1.32 times the cation's usual distance to its three nearest anions, and their means are over the cations. The mean bond length averages each kind of bond's median. The formation energy is from the elements' crystals and molecules, whose runs had their own cutoff and k-meshes, with no correction. The electrons' responses are plain r²SCAN's. The spectrum is of independent electrons on a finer mesh, with the empty bands raised by HSE06's shift. Tauc's line is fitted where α is 30,000 to 200,000 per cm, and no gap is given where it ends well below the cells' lowest transitions. The index is at 633 nm, from ε∞ in a finite field, with that spectrum's dispersion.", "check_against_measurements": {"summary": "Against measurements on dense films and bulk glasses of oxides and oxynitrides, this method's mean error, and its root-mean-square error in a change, were: density 1% low and 5% (45 cases); Young's modulus 18% low and 21% (29 cases); index 1% high and 3% (34 cases); dielectric constant κ 3% low and 37% (76 cases); Tauc gap 13% low and 23% (31 cases, and 1 with no value). Over amorphous materials of all sorts, they were 1% high and 2% for 50 bond lengths, and 1% high and 13% for 53 coordination numbers. No formation energy or thermal conductivity was compared.", "properties": {"density": {"bar": "met", "least_change_taken_as_resolved": "12%"}, "Young's modulus": {"bar": "missed, with an error in a change of 21% (23% among films), against a bar of 11% and 64% for predicting no change", "least_change_taken_as_resolved": "26%"}, "refractive index": {"bar": "missed, with an error in a change of 4.1% among films, against a bar of 3.5% and 19% for predicting no change", "least_change_taken_as_resolved": "7%"}, "dielectric constant κ": {"bar": "missed, with an error in a change of 37% (45% among films), against a bar of 15% and 90% for predicting no change", "least_change_taken_as_resolved": "57%"}, "Tauc gap": {"bar": "missed, with an error in a change of 23%, against a bar of 9% and 39% for predicting no change", "least_change_taken_as_resolved": "26%"}, "mean bond length": {"bar": "missed, with an error in a change of 2.7% among films, against a bar of 2% and 22% for predicting no change", "least_change_taken_as_resolved": "4%"}, "mean coordination number": {"bar": "missed, with an error in a change of 13% (15% among films), against a bar of 10% and 69% for predicting no change", "least_change_taken_as_resolved": "17%"}}}, "atoms_in_the_cell": {"Al": 6, "Hf": 5, "O": 61, "Y": 28}, "density_g_per_cm3": 5.626, "youngs_modulus_gpa": 110.009, "mean_coordination": 6.077, "mean_bond_length_angstrom": 2.217, "formation_energy_ev_per_atom": -3.733, "static_dielectric_constant": 18.802, "refractive_index": 1.983, "tauc_gap_ev": 5.362, "bulk_modulus_gpa": 104.453, "shear_modulus_gpa": 41.529, "electronic_dielectric_constant": 3.826, "hse06_gap_between_levels_at_gamma_ev": 5.238, "failures": [], "structure_from_the_learned_potential": {"cubic_cell_side_angstrom": 11.026, "positions_angstrom": {"Al": [[5.254, 4.973, 2.632], [1.536, 9.481, 4.3], [2.808, 2.921, 1.121], [8.821, 6.668, 6.382], [4.191, 9.762, 3.6], [0.286, 0.47, 9.259]], "Hf": [[2.212, 8.378, 9.276], [1.186, 3.693, 9.019], [8.904, 7.934, 9.585], [3.283, 4.101, 5.723], [6.013, 3.155, 0.193]], "O": [[3.514, 4.37, 1.866], [11.004, 8.919, 4.956], [2.481, 6.813, 0.955], [10.696, 3.868, 10.41], [7.776, 10.936, 3.506], [1.368, 2.488, 1.918], [5.38, 7.398, 6.936], [7.805, 3.811, 10.83], [5.138, 4.118, 6.815], [9.853, 7.267, 7.736], [0.333, 8.174, 10.403], [6.128, 1.511, 10.104], [2.793, 9.569, 0.04], [9.768, 0.475, 8.486], [2.477, 3.429, 10.525], [6.274, 0.076, 7.731], [9.88, 9.359, 2.306], [8.189, 7.873, 5.252], [0.181, 6.162, 2.608], [5.157, 4.068, 9.596], [7.723, 5.46, 7.063], [6.891, 5.428, 3.584], [8.863, 3.222, 5.051], [9.23, 3.992, 2.148], [3.75, 1.325, 8.641], [1.575, 3.931, 4.446], [2.679, 6.16, 5.412], [10.586, 4.132, 7.69], [7.85, 7.632, 2.281], [8.375, 1.085, 1.017], [10.289, 1.82, 3.257], [5.437, 9.289, 2.399], [1.024, 10.104, 8.503], [7.943, 2.644, 8.033], [4.227, 1.885, 1.009], [6.25, 3.187, 2.267], [0.97, 1.807, 8.374], [4.66, 4.21, 4.193], [9.27, 6.244, 10.71], [4.627, 6.667, 2.864], [5.799, 9.74, 10.643], [1.029, 10.601, 3.066], [8.77, 9.538, 10.72], [3.602, 0.328, 3.329], [6.394, 1.881, 4.904], [0.292, 0.569, 10.969], [5.722, 5.319, 0.871], [3.3, 2.071, 5.49], [1.574, 5.796, 9.476], [0.464, 0.882, 5.721], [8.972, 0.013, 5.969], [7.09, 7.121, 9.409], [2.552, 10.028, 5.578], [5.224, 9.362, 4.996], [2.263, 4.3, 7.414], [8.188, 9.288, 8.181], [4.133, 7.268, 9.686], [10.11, 5.982, 5.307], [1.72, 7.762, 7.459], [2.805, 8.503, 3.524], [3.646, 9.498, 8.217]], "Y": [[10.18, 9.6, 7.097], [7.88, 0.244, 9.487], [9.758, 7.579, 3.579], [1.606, 1.573, 3.949], [7.678, 9.864, 1.559], [5.826, 8.935, 8.536], [7.899, 5.532, 1.325], [5.591, 2.244, 8.048], [2.482, 6.131, 3.123], [5.776, 5.781, 8.224], [9.814, 2.049, 6.801], [0.603, 9.76, 0.982], [10.493, 4.229, 3.89], [2.444, 0.49, 7.134], [6.872, 4.121, 5.389], [4.379, 8.147, 0.855], [0.356, 6.117, 0.252], [0.791, 5.957, 6.869], [3.563, 5.346, 10.676], [8.863, 4.424, 9.043], [9.98, 10.835, 4.007], [4.748, 2.075, 3.511], [10.326, 2.312, 0.972], [6.858, 10.834, 5.617], [4.208, 0.28, 10.451], [3.511, 8.145, 6.207], [8.037, 2.118, 3.073], [6.358, 7.611, 3.902]]}}, "structure_relaxed_by_dft": {"cubic_cell_side_angstrom": 11.008, "positions_angstrom": {"Al": [[5.25, 4.953, 2.627], [1.529, 9.447, 4.257], [2.781, 2.927, 1.145], [8.807, 6.678, 6.37], [4.162, 9.759, 3.604], [0.313, 0.496, 9.253]], "Hf": [[2.198, 8.298, 9.273], [1.191, 3.71, 8.982], [8.966, 7.94, 9.577], [3.291, 4.102, 5.738], [5.992, 3.126, 0.182]], "O": [[3.517, 4.354, 1.899], [10.996, 8.875, 4.934], [2.467, 6.79, 0.944], [10.674, 3.882, 10.373], [7.749, 10.911, 3.498], [1.339, 2.563, 1.981], [5.386, 7.375, 6.937], [7.769, 3.824, 10.775], [5.152, 4.107, 6.81], [9.856, 7.265, 7.708], [0.28, 8.137, 10.358], [6.111, 1.478, 10.081], [2.759, 9.518, 0.016], [9.777, 0.497, 8.48], [2.405, 3.472, 10.558], [6.258, 0.048, 7.718], [9.841, 9.331, 2.3], [8.167, 7.88, 5.238], [0.184, 6.148, 2.602], [5.124, 4.031, 9.574], [7.728, 5.457, 7.047], [6.893, 5.418, 3.563], [8.853, 3.204, 5.04], [9.204, 3.984, 2.134], [3.732, 1.318, 8.639], [1.541, 3.914, 4.547], [2.694, 6.161, 5.403], [10.592, 4.142, 7.658], [7.809, 7.621, 2.251], [8.348, 1.112, 1.006], [10.258, 1.802, 3.257], [5.418, 9.293, 2.404], [1.043, 10.095, 8.52], [7.927, 2.654, 8.011], [4.198, 1.896, 0.972], [6.214, 3.195, 2.26], [0.997, 1.824, 8.352], [4.659, 4.224, 4.206], [9.266, 6.229, 10.691], [4.629, 6.657, 2.839], [5.799, 9.694, 10.649], [1.01, 10.584, 3.038], [8.802, 9.548, 10.719], [3.583, 0.345, 3.303], [6.384, 1.875, 4.914], [0.316, 0.594, 10.965], [5.687, 5.307, 0.855], [3.304, 2.067, 5.501], [1.581, 5.853, 9.443], [0.457, 0.817, 5.742], [8.956, 11.008, 5.967], [7.136, 7.093, 9.387], [2.574, 10.02, 5.507], [5.204, 9.335, 4.991], [2.325, 4.354, 7.45], [8.211, 9.285, 8.193], [4.136, 7.246, 9.67], [10.068, 5.967, 5.286], [1.679, 7.792, 7.422], [2.796, 8.489, 3.461], [3.646, 9.451, 8.2]], "Y": [[10.226, 9.603, 7.08], [7.885, 0.243, 9.472], [9.722, 7.547, 3.562], [1.588, 1.551, 3.972], [7.643, 9.84, 1.544], [5.84, 8.902, 8.545], [7.865, 5.525, 1.293], [5.58, 2.223, 8.024], [2.489, 6.127, 3.119], [5.786, 5.762, 8.228], [9.798, 2.053, 6.797], [0.559, 9.728, 0.956], [10.479, 4.209, 3.881], [2.457, 0.453, 7.127], [6.879, 4.125, 5.385], [4.365, 8.133, 0.875], [0.357, 6.06, 0.264], [0.796, 5.962, 6.821], [3.576, 5.329, 10.666], [8.859, 4.455, 9.018], [9.947, 10.797, 3.999], [4.73, 2.082, 3.537], [10.31, 2.326, 0.967], [6.851, 10.791, 5.606], [4.188, 0.254, 10.432], [3.516, 8.146, 6.219], [8.016, 2.114, 3.065], [6.337, 7.607, 3.893]]}}, "run_times": ["melt and quench on the learned potential PET-MAD-S 1.6 (with VASP's single points, to correct its pressure), 6 runs (100 atoms): 7,489 to 11,752 s each on 4 vCPUs (AMD EPYC).", "r²SCAN+rVV10 relaxation in VASP, 6 runs (100 atoms): 315 to 919 s each on 16 vCPUs (AMD EPYC, Intel Xeon).", "r²SCAN response to a field in VASP, 4 runs (100 atoms): 1,059 to 1,714 s each on 16 vCPUs (AMD EPYC, Intel Xeon).", "r²SCAN+rVV10 force constants in VASP, 4 runs (100 atoms): 567 to 817 s each on 16 vCPUs (AMD EPYC).", "r²SCAN+rVV10 elastic constants in VASP, 6 runs (100 atoms): 788 to 1,195 s each on 16 vCPUs (AMD EPYC, Intel Xeon).", "HSE06 levels in VASP, 4 runs (100 atoms): 265 to 372 s each on 16 vCPUs (AMD EPYC, Intel Xeon).", "r²SCAN optical spectrum in VASP, 4 runs (100 atoms): 587 to 927 s each on 16 vCPUs (AMD EPYC, Intel Xeon)."]}